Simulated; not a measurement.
{"series": "A free film of a compound in the phase monoclinic (P2₁/c) with (001) faces, 2 layers of cations thick, at its crystal's own lattice, with 2 × (O replaced by 2 F) on each face of the cell", "what_changes": "the compound", "about": "These values are gathered from the members' own records, and the series may have further members that aren't given here. A pair of members is compared in the methods that have both. The methods disagree on it if two put it in opposite orders, each by more than any stated margin, and it's otherwise too close to tell if one is within that margin. Signs are counted likewise. A percentage is null where the mean size is within the margin. Agreement between methods doesn't show that they're right.", "quantities": [{"quantity": "the mean surface energy of its two faces, against free HF and H2O at 0 K, in J/m²", "methods_and_checks": ["Single points, in VASP unless another code is named, on r²SCAN+rVV10 structures that the learned potential PET-MAD searched, at 0 K with static nuclei. One-shot HSE06 is HSE06's energy and levels on r²SCAN+rVV10's orbitals, without self-consistency. It hasn't been checked against measurements. A search with twice the effort, from another seed, found a lower form, by over 0.02 J/m², in 3 of 34 films with an ending or moved ions that keep their phase. The largest gain was 0.09 J/m², or 8% of their mean surface energy. The records give the forms so found, but a film with no such start may have missed as much."], "members": [{"member": "HfO2", "note": "The bare film that its change counts from is only metastable, 0.49 J/m² over one that has left the phase, in r²SCAN+rVV10.", "r²SCAN+rVV10": -0.98, "r²SCAN": -1.113, "PBEsol": -0.91, "LDA": -1.025, "one-shot HSE06": -0.976, "HSE06": -0.98}, {"member": "ZrO2", "note": "The bare film that its change counts from is only metastable, 0.43 J/m² over one that has left the phase, in r²SCAN+rVV10.", "r²SCAN+rVV10": -1.002, "r²SCAN": -1.121, "PBEsol": -0.931, "LDA": -1.051, "one-shot HSE06": -0.996, "HSE06": -1.002}, {"member": "Hf0.5Zr0.5O2", "note": "The bare film that its change counts from is only metastable, 0.45 J/m² over one that has left the phase, in r²SCAN+rVV10.", "r²SCAN+rVV10": -0.999, "r²SCAN": -1.125, "PBEsol": -0.926, "LDA": -1.04, "one-shot HSE06": -0.996, "HSE06": -1.001}], "agreement": {"margin": 0.02, "all methods": {"on_each_member's_sign": {"agree": 3, "disagree": 0}, "on_each_pair's_order": {"agree": 0, "disagree": 0, "too_close_to_tell": 3}}, "r²SCAN against r²SCAN+rVV10": {"on_each_member's_sign": {"agree": 3, "disagree": 0}, "on_each_pair's_order": {"agree": 0, "disagree": 0, "too_close_to_tell": 3}, "mean_difference": -0.126, "mean_absolute_difference_as_percent_of_the_mean_size": 12.7, "mean_absolute_difference_in_changes_between_members_as_percent_of_their_mean_size": null}, "PBEsol against r²SCAN+rVV10": {"on_each_member's_sign": {"agree": 3, "disagree": 0}, "on_each_pair's_order": {"agree": 1, "disagree": 0, "too_close_to_tell": 2}, "mean_difference": 0.0713, "mean_absolute_difference_as_percent_of_the_mean_size": 7.2, "mean_absolute_difference_in_changes_between_members_as_percent_of_their_mean_size": null}, "LDA against r²SCAN+rVV10": {"on_each_member's_sign": {"agree": 3, "disagree": 0}, "on_each_pair's_order": {"agree": 1, "disagree": 0, "too_close_to_tell": 2}, "mean_difference": -0.045, "mean_absolute_difference_as_percent_of_the_mean_size": 4.5, "mean_absolute_difference_in_changes_between_members_as_percent_of_their_mean_size": null}, "one-shot HSE06 against r²SCAN+rVV10": {"on_each_member's_sign": {"agree": 3, "disagree": 0}, "on_each_pair's_order": {"agree": 0, "disagree": 0, "too_close_to_tell": 3}, "mean_difference": 0.00433, "mean_absolute_difference_as_percent_of_the_mean_size": 0.4, "mean_absolute_difference_in_changes_between_members_as_percent_of_their_mean_size": null}, "HSE06 against r²SCAN+rVV10": {"on_each_member's_sign": {"agree": 3, "disagree": 0}, "on_each_pair's_order": {"agree": 1, "disagree": 0, "too_close_to_tell": 2}, "mean_difference": -0.000667, "mean_absolute_difference_as_percent_of_the_mean_size": 0.1, "mean_absolute_difference_in_changes_between_members_as_percent_of_their_mean_size": null}}}, {"quantity": "the film's energy over the compound's usual crystal, against free HF and H2O at 0 K, in meV per cation", "methods_and_checks": ["Single points, in VASP unless another code is named, on r²SCAN+rVV10 structures that the learned potential PET-MAD searched, at 0 K with static nuclei. One-shot HSE06 is HSE06's energy and levels on r²SCAN+rVV10's orbitals, without self-consistency. It hasn't been checked against measurements. A search with twice the effort, from another seed, found a lower form, by over 0.02 J/m², in 3 of 34 films with an ending or moved ions that keep their phase. The largest gain was 0.09 J/m², or 8% of their mean surface energy. The records give the forms so found, but a film with no such start may have missed as much."], "members": [{"member": "HfO2", "note": "The bare film that its change counts from is only metastable, 0.49 J/m² over one that has left the phase, in r²SCAN+rVV10.", "r²SCAN+rVV10": -806.6, "r²SCAN": -915.5, "PBEsol": -748.5, "LDA": -843.4, "one-shot HSE06": -803.3, "HSE06": -806.2}, {"member": "ZrO2", "note": "The bare film that its change counts from is only metastable, 0.43 J/m² over one that has left the phase, in r²SCAN+rVV10.", "r²SCAN+rVV10": -839.2, "r²SCAN": -938.9, "PBEsol": -780.1, "LDA": -880.8, "one-shot HSE06": -834.8, "HSE06": -839.6}, {"member": "Hf0.5Zr0.5O2", "note": "The bare film that its change counts from is only metastable, 0.45 J/m² over one that has left the phase, in r²SCAN+rVV10.", "r²SCAN+rVV10": -829.1, "r²SCAN": -933.9, "PBEsol": -768.3, "LDA": -863.1, "one-shot HSE06": -826.6, "HSE06": -831.1}], "agreement": {"margin": 3.0, "all methods": {"on_each_member's_sign": {"agree": 3, "disagree": 0}, "on_each_pair's_order": {"agree": 3, "disagree": 0}}, "r²SCAN against r²SCAN+rVV10": {"on_each_member's_sign": {"agree": 3, "disagree": 0}, "on_each_pair's_order": {"agree": 3, "disagree": 0}, "mean_difference": -104.0, "mean_absolute_difference_as_percent_of_the_mean_size": 12.7, "mean_absolute_difference_in_changes_between_members_as_percent_of_their_mean_size": 28.2}, "PBEsol against r²SCAN+rVV10": {"on_each_member's_sign": {"agree": 3, "disagree": 0}, "on_each_pair's_order": {"agree": 3, "disagree": 0}, "mean_difference": 59.3, "mean_absolute_difference_as_percent_of_the_mean_size": 7.2, "mean_absolute_difference_in_changes_between_members_as_percent_of_their_mean_size": 8.3}, "LDA against r²SCAN+rVV10": {"on_each_member's_sign": {"agree": 3, "disagree": 0}, "on_each_pair's_order": {"agree": 3, "disagree": 0}, "mean_difference": -37.5, "mean_absolute_difference_as_percent_of_the_mean_size": 4.5, "mean_absolute_difference_in_changes_between_members_as_percent_of_their_mean_size": 23.3}, "one-shot HSE06 against r²SCAN+rVV10": {"on_each_member's_sign": {"agree": 3, "disagree": 0}, "on_each_pair's_order": {"agree": 3, "disagree": 0}, "mean_difference": 3.4, "mean_absolute_difference_as_percent_of_the_mean_size": 0.4, "mean_absolute_difference_in_changes_between_members_as_percent_of_their_mean_size": 5.8}, "HSE06 against r²SCAN+rVV10": {"on_each_member's_sign": {"agree": 3, "disagree": 0}, "on_each_pair's_order": {"agree": 3, "disagree": 0}, "mean_difference": -0.667, "mean_absolute_difference_as_percent_of_the_mean_size": 0.1, "mean_absolute_difference_in_changes_between_members_as_percent_of_their_mean_size": 7.4}}}, {"quantity": "the film's gap, in eV", "methods_and_checks": ["Single points, in VASP unless another code is named, on r²SCAN+rVV10 structures that the learned potential PET-MAD searched, at 0 K with static nuclei. One-shot HSE06 is HSE06's energy and levels on r²SCAN+rVV10's orbitals, without self-consistency. The crystals' ionisation energies in HSE06, one-shot or self-consistent, against 9 from photoemission on oxides and GaN: 7% off on average (our mark is 10%), and 3 are too large in size; the changes between them are 71% off (mark 50%), and 24 of 27 go the right way. This missed our marks. A search with twice the effort, from another seed, found a lower form, by over 0.02 J/m², in 3 of 34 films with an ending or moved ions that keep their phase. The largest gain was 0.09 J/m², or 8% of their mean surface energy. The records give the forms so found, but a film with no such start may have missed as much. One-shot gaps are wider than self-consistent ones by 10% in TiO2, 32% in CeO2, and within 5% of them in our other compounds that had both."], "members": [{"member": "HfO2", "note": "The bare film that its change counts from is only metastable, 0.49 J/m² over one that has left the phase, in r²SCAN+rVV10.", "r²SCAN+rVV10": 5.76, "one-shot HSE06": 7.07, "HSE06": 6.99}, {"member": "ZrO2", "note": "The bare film that its change counts from is only metastable, 0.43 J/m² over one that has left the phase, in r²SCAN+rVV10.", "r²SCAN+rVV10": 4.99, "one-shot HSE06": 6.29, "HSE06": 6.2}, {"member": "Hf0.5Zr0.5O2", "note": "The bare film that its change counts from is only metastable, 0.45 J/m² over one that has left the phase, in r²SCAN+rVV10.", "r²SCAN+rVV10": 5.32, "one-shot HSE06": 6.61, "HSE06": 6.53}], "agreement": {"margin": 0.05, "all methods": {"on_each_member's_sign": {"agree": 3, "disagree": 0}, "on_each_pair's_order": {"agree": 3, "disagree": 0}}, "one-shot HSE06 against r²SCAN+rVV10": {"on_each_member's_sign": {"agree": 3, "disagree": 0}, "on_each_pair's_order": {"agree": 3, "disagree": 0}, "mean_difference": 1.3, "mean_absolute_difference_as_percent_of_the_mean_size": 24.3, "mean_absolute_difference_in_changes_between_members_as_percent_of_their_mean_size": 2.6}, "HSE06 against r²SCAN+rVV10": {"on_each_member's_sign": {"agree": 3, "disagree": 0}, "on_each_pair's_order": {"agree": 3, "disagree": 0}, "mean_difference": 1.22, "mean_absolute_difference_as_percent_of_the_mean_size": 22.7, "mean_absolute_difference_in_changes_between_members_as_percent_of_their_mean_size": 2.6}}}, {"quantity": "the crystal's ionisation energy through the film's faces, as their mean, in eV", "methods_and_checks": ["Single points, in VASP unless another code is named, on r²SCAN+rVV10 structures that the learned potential PET-MAD searched, at 0 K with static nuclei. One-shot HSE06 is HSE06's energy and levels on r²SCAN+rVV10's orbitals, without self-consistency. The crystals' ionisation energies in HSE06, one-shot or self-consistent, against 9 from photoemission on oxides and GaN: 7% off on average (our mark is 10%), and 3 are too large in size; the changes between them are 71% off (mark 50%), and 24 of 27 go the right way. This missed our marks. A search with twice the effort, from another seed, found a lower form, by over 0.02 J/m², in 3 of 34 films with an ending or moved ions that keep their phase. The largest gain was 0.09 J/m², or 8% of their mean surface energy. The records give the forms so found, but a film with no such start may have missed as much. One-shot gaps are wider than self-consistent ones by 10% in TiO2, 32% in CeO2, and within 5% of them in our other compounds that had both."], "members": [{"member": "HfO2", "note": "The bare film that its change counts from is only metastable, 0.49 J/m² over one that has left the phase, in r²SCAN+rVV10.", "r²SCAN+rVV10": 9.65, "one-shot HSE06": 10.39, "HSE06": 10.51}, {"member": "ZrO2", "note": "The bare film that its change counts from is only metastable, 0.43 J/m² over one that has left the phase, in r²SCAN+rVV10.", "r²SCAN+rVV10": 9.71, "one-shot HSE06": 10.44, "HSE06": 10.57}, {"member": "Hf0.5Zr0.5O2", "note": "The bare film that its change counts from is only metastable, 0.45 J/m² over one that has left the phase, in r²SCAN+rVV10.", "r²SCAN+rVV10": 9.63, "one-shot HSE06": 10.36, "HSE06": 10.48}], "agreement": {"margin": 0.05, "all methods": {"on_each_member's_sign": {"agree": 3, "disagree": 0}, "on_each_pair's_order": {"agree": 1, "disagree": 0, "too_close_to_tell": 2}}, "one-shot HSE06 against r²SCAN+rVV10": {"on_each_member's_sign": {"agree": 3, "disagree": 0}, "on_each_pair's_order": {"agree": 1, "disagree": 0, "too_close_to_tell": 2}, "mean_difference": 0.733, "mean_absolute_difference_as_percent_of_the_mean_size": 7.6, "mean_absolute_difference_in_changes_between_members_as_percent_of_their_mean_size": 12.5}, "HSE06 against r²SCAN+rVV10": {"on_each_member's_sign": {"agree": 3, "disagree": 0}, "on_each_pair's_order": {"agree": 2, "disagree": 0, "too_close_to_tell": 1}, "mean_difference": 0.857, "mean_absolute_difference_as_percent_of_the_mean_size": 8.9, "mean_absolute_difference_in_changes_between_members_as_percent_of_their_mean_size": 12.5}}}, {"quantity": "the energy of the change from the bare film, against free HF and H2O at 0 K, in eV for each (O replaced by 2 F)", "methods_and_checks": ["Single points, in VASP unless another code is named, on r²SCAN+rVV10 structures that the learned potential PET-MAD searched, at 0 K with static nuclei. One-shot HSE06 is HSE06's energy and levels on r²SCAN+rVV10's orbitals, without self-consistency. It hasn't been checked against measurements. A search with twice the effort, from another seed, found a lower form, by over 0.02 J/m², in 3 of 34 films with an ending or moved ions that keep their phase. The largest gain was 0.09 J/m², or 8% of their mean surface energy. The records give the forms so found, but a film with no such start may have missed as much."], "members": [{"member": "HfO2", "note": "The bare film that its change counts from is only metastable, 0.49 J/m² over one that has left the phase, in r²SCAN+rVV10.", "r²SCAN+rVV10": -2.653, "r²SCAN": -2.57, "PBEsol": -2.316, "LDA": -2.627, "one-shot HSE06": -2.335, "HSE06": -2.334}, {"member": "ZrO2", "note": "The bare film that its change counts from is only metastable, 0.43 J/m² over one that has left the phase, in r²SCAN+rVV10.", "r²SCAN+rVV10": -2.533, "r²SCAN": -2.453, "PBEsol": -2.227, "LDA": -2.548, "one-shot HSE06": -2.257, "HSE06": -2.261}, {"member": "Hf0.5Zr0.5O2", "note": "The bare film that its change counts from is only metastable, 0.45 J/m² over one that has left the phase, in r²SCAN+rVV10.", "r²SCAN+rVV10": -2.59, "r²SCAN": -2.509, "PBEsol": -2.271, "LDA": -2.584, "one-shot HSE06": -2.298, "HSE06": -2.3}], "agreement": {"margin": 0.03, "all methods": {"on_each_member's_sign": {"agree": 3, "disagree": 0}, "on_each_pair's_order": {"agree": 3, "disagree": 0}}, "r²SCAN against r²SCAN+rVV10": {"on_each_member's_sign": {"agree": 3, "disagree": 0}, "on_each_pair's_order": {"agree": 3, "disagree": 0}, "mean_difference": 0.0813, "mean_absolute_difference_as_percent_of_the_mean_size": 3.1, "mean_absolute_difference_in_changes_between_members_as_percent_of_their_mean_size": 2.5}, "PBEsol against r²SCAN+rVV10": {"on_each_member's_sign": {"agree": 3, "disagree": 0}, "on_each_pair's_order": {"agree": 3, "disagree": 0}, "mean_difference": 0.321, "mean_absolute_difference_as_percent_of_the_mean_size": 12.4, "mean_absolute_difference_in_changes_between_members_as_percent_of_their_mean_size": 25.8}, "LDA against r²SCAN+rVV10": {"on_each_member's_sign": {"agree": 3, "disagree": 0}, "on_each_pair's_order": {"agree": 3, "disagree": 0}, "mean_difference": 0.00567, "mean_absolute_difference_as_percent_of_the_mean_size": 0.6, "mean_absolute_difference_in_changes_between_members_as_percent_of_their_mean_size": 34.2}, "one-shot HSE06 against r²SCAN+rVV10": {"on_each_member's_sign": {"agree": 3, "disagree": 0}, "on_each_pair's_order": {"agree": 3, "disagree": 0}, "mean_difference": 0.295, "mean_absolute_difference_as_percent_of_the_mean_size": 11.4, "mean_absolute_difference_in_changes_between_members_as_percent_of_their_mean_size": 35.0}, "HSE06 against r²SCAN+rVV10": {"on_each_member's_sign": {"agree": 3, "disagree": 0}, "on_each_pair's_order": {"agree": 3, "disagree": 0}, "mean_difference": 0.294, "mean_absolute_difference_as_percent_of_the_mean_size": 11.3, "mean_absolute_difference_in_changes_between_members_as_percent_of_their_mean_size": 39.2}}}, {"quantity": "the mean surface stress, in N/m", "methods_and_checks": ["Single points, in VASP unless another code is named, on r²SCAN+rVV10 structures that the learned potential PET-MAD searched, at 0 K with static nuclei. One-shot HSE06 is HSE06's energy and levels on r²SCAN+rVV10's orbitals, without self-consistency. It hasn't been checked against measurements. A search with twice the effort, from another seed, found a lower form, by over 0.02 J/m², in 3 of 34 films with an ending or moved ions that keep their phase. The largest gain was 0.09 J/m², or 8% of their mean surface energy. The records give the forms so found, but a film with no such start may have missed as much."], "members": [{"member": "HfO2", "note": "The bare film that its change counts from is only metastable, 0.49 J/m² over one that has left the phase, in r²SCAN+rVV10.", "r²SCAN+rVV10": 0.28}, {"member": "ZrO2", "note": "The bare film that its change counts from is only metastable, 0.43 J/m² over one that has left the phase, in r²SCAN+rVV10.", "r²SCAN+rVV10": -0.3}, {"member": "Hf0.5Zr0.5O2", "note": "The bare film that its change counts from is only metastable, 0.45 J/m² over one that has left the phase, in r²SCAN+rVV10.", "r²SCAN+rVV10": 0.26}]}]}